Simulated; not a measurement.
{"formula": "Zr2Fe3Si", "space_group": "P6_3/mmc", "property": "dilute substitutional solute", "of": {"solute": "Se"}, "method": {"name": "r²SCAN supercell, relaxed in a fixed cell and corrected for its strain", "program": "dft", "known_error": "In pure non-magnetic metals, plain r²SCAN missed 22 measured heats of solution by 0.13 eV on average and up to 0.5, 32 changes of volume by 0.6 Å³ and up to 3.8, with transition metals' the worst, and 18 bindings with a vacancy by 0.07 eV and up to 0.2, and all three heats at saturation were 0.3 to 0.7 eV too high; no compound was checked; no magnet was checked in this functional."}, "notes": ["The remaining notes are on the crystal's structure and ground state.", "r²SCAN can give a metal moments that are too large, or that the real one lacks, and can choose the wrong order."], "values": {"replaces": "Si", "heat_of_solution_from_its_element_eV": -0.91, "chemical_potential_of_the_replaced_atom_for_that_heat_from_its_element_eV": -1.6, "heat_of_solution_at_saturation_eV": 1.68, "change_of_volume_Å3_per_solute_atom": 4.5}, "structure": {"cell": {"a": 4.982, "c": 8.166}, "sites": [["Zr", "4f", "1/3", "2/3", 0.0631], ["Fe", "6h", 0.8307, 0.6614, 0.25], ["Si", "2a", 0, 0, 0]], "relaxed_in": "r²SCAN", "starting_structure": "a calculated one from the Materials Project"}, "ground_state": {"method": "r²SCAN", "program": "dft", "energy_above_hull_meV_per_atom": 0, "magnetic_order": "ferrimagnetic"}, "notes_on_the_results": {"notes": ["One atom of Se took the place of one of Si or Fe or Zr in a ferrimagnetic supercell of 48 atoms that repeats every 9.6 Å, and the atoms were relaxed in the fixed cell. Each of three unlike sites was calculated.", "Its heat of solution on Si is −0.91 eV, counted from trigonal Se (space group P3_121), so dissolving it gives off heat. That is for the growth of the host that favours the solute most, with a chemical potential, counted from the element at 0 K, of −1.60 eV for Si, in equilibrium with solid ZrFe₂ from the Materials Project and solid Zr₃Si₂ from the Materials Project. The heat would be 0.42 eV on Fe and 0.95 eV on Zr, in the growth that favours each. So those differences needn't be site preferences. The Se prefers the site of Si to that of Fe by 1.33 eV where the host is grown poorest in Si or Fe, and the site of Si to that of Fe by 1.28 eV where it is poorest in Zr. At saturation the heat on Si is 1.68 eV, with chemical potentials, counted from the elements at 0 K, of −2.56 eV for Se and −1.57 eV for Si, in equilibrium with solid ZrFe₂ from the Materials Project, solid ZrFe₅ (structure by analogy) and solid ZrSe from the Materials Project. That heat depends on how stable solid ZrFe₅ really is, for which only a predicted structure was used. The higher the heat at saturation, the less dissolves.", "With the Se on Si, relaxing moves the nearest atoms: 6 Fe by 0.05 Å outwards; 6 Zr by 0.03 Å outwards. The Se stays on the site, and as nearest neighbours has 6 Fe at 2.56 Å and 6 Zr at 2.95 Å. By the cell's stress and the host's bulk modulus, each atom of Se would swell the crystal by 4.5 Å³, or 31% of a mean atom's volume. The Se has next to no moment. It changes the crystal's net moment by +1.09 μB.", "On Fe the Se would change the volume by +7.6 Å³, has next to no moment, and has 4 Fe at 2.38 to 2.71 Å, 2 Si at 2.85 Å and 6 Zr at 2.90 to 2.95 Å. On Zr it would change the volume by +2.2 Å³, has a moment of 0.12 μB along the host's, and has 4 Zr at 2.66 to 3.07 Å, 9 Fe at 2.72 to 3.38 Å and 3 Si at 3.17 Å.", "No site between the atoms was calculated. Each cell was relaxed again after the Se had been pushed 0.3 Å off its place, so that no symmetry could hold it. That gained no more than 0.02 eV. A lower form may still have been missed. Zero-point motion and the entropy of vibrations are left out."]}, "run_times": {"this_property": ["Choice of a supercell: 3 s on 16 vCPUs (AMD EPYC).", "r²SCAN single point (12 atoms, 864 k-points, spin-polarised): 66 s on 4 vCPUs (AMD EPYC 9R45).", "r²SCAN single point, 5 runs (spin-polarised): from 27 s (12 atoms, 864 k-points) to 4.8 min (48 atoms, 6×6×6 k-mesh) on 16 vCPUs (AMD EPYC), summing to 15 min.", "r²SCAN relaxation in a fixed cell, 9 runs (48 atoms, 3×3×3 k-mesh, spin-polarised): from 41 s (4 steps) to 2.8 min (5 steps) on 16 vCPUs (AMD EPYC), summing to 14 min.", "Together these used 7.7 vCPU-hours.", "Its runs, timed or not, include those on the perfect crystal, but not any shared ones behind its elements' energies and its competing phases."]}}